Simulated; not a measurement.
{"formula": "Ag2CuP4O12", "space_group": "C2/c", "property": "surface energy and band edges", "of": {"face": "(0 1 0)", "termination": "2 O, with 2 P at 1.47 Å beneath it as cut"}, "method": {"name": "r²SCAN on a slab, with HSE06 for the band edges that are marked so", "program": "dft"}, "notes": ["The cut isn't flat, but goes round some atoms.", "The cut breaks 5.4 Cu–O (1.94 Å) bonds per nm², besides 5.4 Ag–O (2.89 Å) contacts, for the two new faces together.", "The slab is bare and stoichiometric. A learned potential (PET-OMat) chose its cut and starting positions, from which r²SCAN relaxed it, with its middle held.", "The remaining notes are on the crystal's structure and ground state.", "r²SCAN can choose the wrong magnetic order, or give one to a crystal that really has none."], "caution": "Some of these results are doubtful; see the notes after them.", "values": {"surface_energy_J_per_m2": null, "ionisation_energy_eV": null, "electron_affinity_eV": null}, "structure": {"cell": {"a": 9.554, "b": 13.109, "c": 7.804, "beta": 95.32}, "sites": [["Ag", "8f", 0.1652, 0.1564, 0.1791], ["Cu", "4e", 0, 0.6389, 0.25], ["P", "8f", 0.1061, 0.1479, 0.6261], ["P", "8f", 0.1331, 0.4251, 0.1703], ["O", "4e", 0, 0.3757, 0.25], ["O", "4e", 0, 0.9025, 0.25], ["O", "8f", 0.0586, 0.1234, 0.4444], ["O", "8f", 0.1117, 0.4626, 0.6446], ["O", "8f", 0.1298, 0.2579, 0.677], ["O", "8f", 0.165, 0.36, 0.0232], ["O", "8f", 0.2465, 0.0855, 0.673]], "relaxed_in": "r²SCAN", "starting_structure": "a calculated one from the Materials Project", "slab": {"atoms": 114, "thickness_A": 19.7, "surface_cell": {"a": 7.8, "b": 9.55, "gamma": 84.7}}}, "ground_state": {"method": "r²SCAN", "program": "dft", "energy_above_hull_meV_per_atom": 0, "magnetic_order": "ferromagnetic", "kind_of_order_is_decided_in_this_method": false}, "notes_on_the_results": {"notes": ["The slab, or the cell that it's set against, may not have kept the crystal's state of spins and orbitals, since the slab has under a quarter of that cell's gap. So its figures are unreliable, and none is given as a value.", "The remaining notes are on the crystal's structure and ground state.", "The magnetic order is undecided, since the lowest states are too close to rank with confidence.", "Without a U, the gap in r²SCAN of a compound with moments on an open d shell can be several times too narrow."], "on_the_method": {"known_error": "None applies, since it gives no value."}}, "run_times": {"this_property": ["The learned potential PET-OMat, first guess at the structure, which DFT may not use (38 atoms): 20 s on 4 vCPUs (AMD EPYC).", "The learned potential PET-OMat, screening and relaxations of candidate slabs, 5 runs: from 9 s (at most 96 atoms) to 18 min (at most 200 atoms, 9 faces) on 16 vCPUs (AMD EPYC), summing to 38 min.", "r²SCAN relaxation in a fixed cell, 10 runs (spin-polarised, cell with vacuum): from 93 s (76 atoms, 4 k-points, 8 steps) to 11 min (152 atoms, 9 k-points, 9 steps) on 16 vCPUs (Intel Xeon), summing to 40 min.", "r²SCAN single point, 16 runs (spin-polarised): from 14 s (38 atoms, 36 k-points) to 12 min (114 atoms, 30 k-points, cell with vacuum) on 16 vCPUs (Intel Xeon), summing to 38 min.", "r²SCAN single point with band energies, 5 runs (spin-polarised): from 22 s (38 atoms, 3×3×3 k-mesh, bands at 1 k-point) to 8.1 min (152 atoms, 9 k-points, bands at 14 k-points, cell with vacuum) on 16 vCPUs (Intel Xeon), summing to 22 min.", "HSE06 single point with band energies (38 atoms, 3×3×3 k-mesh, bands at 1 k-point, spin-polarised): 40 s on 32 vCPUs (AMD EPYC).", "HSE06 single point, 3 runs (76 atoms, spin-polarised, cell with vacuum): from 3.2 min (4 k-points) to 11 min (6 k-points) on 16 vCPUs (Intel Xeon), summing to 18 min.", "Together these used 42 vCPU-hours.", "These runs were for 5 cuts of its faces together."]}}